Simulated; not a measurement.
{"formula": "HoAl3", "space_group": "Pm-3m", "property": "Seebeck coefficient against doping and temperature", "of": {"carriers": "holes"}, "method": {"name": "Boltzmann equation at a constant relaxation time, on HSE06's bands without spin–orbit coupling, as our own script fitted them to its levels and r²SCAN's", "program": "Our DFT code and BoltzTraP2 26.3.1", "known_error": "In our tests on five undoped semimetals at 300 K, it had the wrong sign in two, and missed the measured coefficients by 8 to 79 μV/K, while it gave another, Fe₂VAl, a false gap of about 1 eV. In later tests with our DFT code on ScAs and WSi₂, whose bands overlap by over 1 eV, it had the right signs, and missed their small coefficients by up to 7 μV/K. Our only test on a doped crystal whose bands overlap by over 0.1 eV in r²SCAN was Cu₃SbSe₄, which is really a semiconductor, and there it missed measured coefficients by up to 370 μV/K. Those tests were with spin–orbit coupling."}, "notes": ["Each mass is that of one parabolic band with as many holes and the same conductivity or Seebeck coefficient. Those are of the holes alone, and count the undoped crystal's own among them. The Seebeck mass is null where no such band was found.", "While one sign of carrier conducts, the coefficient depends on how the relaxation time changes with energy, and not on its length. The second set of values has scattering in proportion to the density of states, which in doped crystals missed measurements by more, nearly always falling short, and sometimes had the wrong sign. Among undoped semimetals it had the measured sign in CoSi, NbP, NbAs, TaAs and ScAs, but on r²SCAN's bands not in Fe₂VAl.", "Doping only moves the Fermi level in the static crystal's bands, which is crude at 10²¹ per cm³. Phonon drag and polarons are left out, and whether the crystal can be so doped or so heated isn't calculated.", "The remaining notes are on the crystal's structure and ground state.", "A real form can lie above another if it is made at high pressure or temperature. DFT can also misrank two forms, as r²SCAN puts rutile above anatase, and hcp Co above bcc.", "Ho is calculated as trivalent, with its 4f electrons held in the core, so their moment and levels are left out. Its PAW file is pslibrary's, regenerated with an added f projector that was set by agreement with VASP."], "caution": "Some of these results are doubtful; see the notes after them.", "structure": {"cell": {"a": 4.219}, "sites": [["Ho", "1a", 0, 0, 0], ["Al", "3c", 0, 0.5, 0.5]], "relaxed_in": "r²SCAN", "starting_structure": "a calculated one from the Materials Project"}, "values": {"net_doping_per_cm3": [1e+18, 1e+19, 1e+20, 1e+21], "seebeck_coefficient_microvolt_per_K": {"300 K": [0, 0, 0, 0], "600 K": [0, 0, 0, 0], "900 K": [-1, -1, -1, -1]}, "seebeck_coefficient_with_scattering_by_density_of_states_microvolt_per_K": {"300 K": [3, 2, 2, -2], "600 K": [3, 3, 3, -2], "900 K": [3, 3, 2, -1]}, "conductivity_over_relaxation_time_1e18_per_ohm_m_s": {"300 K": [820, 820, 820, 820], "600 K": [820, 820, 820, 820], "900 K": [810, 810, 810, 810]}, "undoped_seebeck_coefficient_microvolt_per_K": {"300 K": 0, "600 K": 0, "900 K": -1}, "undoped_seebeck_coefficient_with_scattering_by_density_of_states_microvolt_per_K": {"300 K": 3, "600 K": 3, "900 K": 3}, "undoped_conductivity_over_relaxation_time_1e18_per_ohm_m_s": {"300 K": 820, "600 K": 820, "900 K": 810}, "undoped_carriers_of_each_sign_per_cm3": {"300 K": 5.6e+21, "600 K": 5.6e+21, "900 K": 5.6e+21}, "fermi_level_below_the_valence_band_top_eV": {"300 K": [0.9, 0.9, 0.91, 0.98], "600 K": [0.9, 0.9, 0.91, 0.98], "900 K": [0.9, 0.9, 0.91, 0.98]}, "conductivity_mass_in_electron_masses": {"300 K": [0.36, 0.36, 0.36, 0.4], "600 K": [0.36, 0.36, 0.37, 0.4], "900 K": [0.37, 0.37, 0.37, 0.41]}, "seebeck_mass_in_electron_masses": {"300 K": [null, null, null, null], "600 K": [0.39, 0.39, 0.38, 0.26], "900 K": [0.41, 0.41, 0.4, 0.3]}, "highest_power_factor_over_relaxation_time_1e10_W_per_m_K2_s": {"300 K": 0.012, "600 K": 0.0032}, "doping_at_that_power_factor_per_cm3": {"300 K": 1e+17, "600 K": 1e+17}, "seebeck_coefficient_at_that_power_factor_microvolt_per_K": {"300 K": 0, "600 K": 0}, "overlap_of_these_bands_eV": 3.68}, "ground_state": {"method": "r²SCAN", "program": "our DFT code", "energy_above_hull_meV_per_atom": 7, "magnetic_order_without_4f_moments": "none"}, "notes_on_the_results": {"notes": ["The bands are r²SCAN's, corrected by a fit to HSE06's own levels at 98 k-points. Near the edges the fit misses a point that is left out of it by about 21 meV, on average.", "The bands have an overlap of 3.68 eV, against an overlap of 3.35 eV in r²SCAN. A narrow gap or an overlap can change much with the method, and these results with it. The 4f electrons of Ho are held in the core. That leaves out their moments, which would scatter the carriers, and their levels, which may lie in the gap and trap them.", "Within 0.3 eV of their top, the valence bands have maxima at a point near k = (0.38, 0.05, 0.05) (24 valleys) and at a point near k = (0.5, 0.11, 0) (12 valleys, 0.05 eV lower). Here k is in the reciprocal axes of the conventional cell. Valleys with a barrier of under 15 meV between them count as one.", "These bands leave out spin–orbit coupling, which our DFT code can't give with the PAW files that we made to hold 4f in the core. It would change the coefficient wherever it splits or moves a band's edge. In VASP's r²SCAN, the bands have an overlap of 3.18 eV with it, and an overlap of 3.38 eV without.", "BoltzTraP2 interpolated the bands from 662 k-points that symmetry leaves distinct, and misses further points in and around the overlap by about 12 meV.", "If the real crystal has a gap, even HSE06 may leave it too narrow or closed, since the structure was relaxed without one, which can move the bonds that set it.", "The undoped crystal's own electrons and holes change the coefficient by 10 μV/K or more up to 10²¹ per cm³ at 300 K, up to 10²¹ at 600 K and up to 10²¹ at 900 K, and the second set's often at heavier doping and lower temperature too. Those values, of which some even have their sign reversed, hang on the overlap, and on giving electrons and holes the same relaxation time.", "The undoped values hang on the overlap, and the coefficient above all on the assumption that electrons and holes have the same relaxation time. At 900 K the two sets disagree even in its sign, so the bands alone don't settle it.", "The highest power factor is sought among the dopings of 10¹⁷ to 10²¹ per cm³ that give the coefficient the carriers' own sign, and leave the Fermi level within 0.5 eV of the overlap. At 300 and 600 K it is still rising at one of those limits. At 900 K there is no such doping. At 300 and 600 K its coefficient is under 100 μV/K in size, so the carriers' own conduction of heat would leave a poor thermoelectric.", "The remaining notes are on the crystal's structure and ground state.", "The crystal lies 7 meV per atom above another structure of this formula, one from the Materials Project in space group R-3m."]}, "run_times": {"this_property": ["Our DFT code, r²SCAN single point with band energies, 8 runs (4 atoms, 686 k-points): from 6 s (bands at 4 k-points) to 10 s (bands at 252 k-points) on 4 vCPUs (Intel Xeon), summing to 63 s.", "Gaussian-process model of a hybrid's correction to the bands, 5 runs: 1 to 2 s each on 4 vCPUs (AMD EPYC), summing to 9 s.", "Our DFT code, HSE06 single point with band energies, 4 runs (4 atoms, 5×5×5 k-mesh, light settings): from 36 s to 2.9 min (both of those: bands at 20 k-points) on 16 vCPUs, summing to 6.0 min.", "BoltzTraP2, band interpolation and Boltzmann transport (4 atoms, 9 bands, 662 irreducible k-points): 28 s on 4 vCPUs (AMD EPYC).", "BoltzTraP2, band interpolation and search for valleys (4 atoms, 9 bands, 662 irreducible k-points): 23 s on 4 vCPUs (AMD EPYC).", "Together these used 1.7 vCPU-hours."]}}